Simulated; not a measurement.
{"formula": "HfWB2", "space_group": "Amm2", "property": "orbital make-up of the electronic states", "method": {"name": "r²SCAN, with Löwdin's projections of the states", "program": "our DFT code", "known_error": "In our tests on 61 crystals, our DFT code and VASP agreed within 0.05 eV on a centre and 1 point on a share nine times in ten, but another choice of orbitals often changes a share by 10 to 60% of itself, and typically moves a centre by 0.1 eV, or by 0.3 for an early metal's d and 0.7 for a metal's p."}, "notes": ["Our DFT code projects the states on free atoms' orbitals, made orthogonal by Löwdin's method, and our own script averages over energy, so counts and shares are approximate.", "A shell's centre is the mean energy of the middle 80% of its filled states, over all its element's atoms, and its marks are the means around their 10% and 90% points. Its count includes its share of the bonds, so a formally empty shell has one too.", "Energies are from the Fermi level, and states are counted down to −17 eV. A shell may have gaps between its marks, so its centre is a mean and needn't be a level. Weight in a distant band can pull a mark far out, and the centre too.", "Densities of states are of both spins, and are converged to about 5%, except beside narrow peaks and in dips. Those at the Fermi level are averaged over about 0.1 eV, so beside a steep edge they take in its tail.", "The rest of the states lies in shells that aren't named, such as most elements' outer s, or in no orbital, as between the atoms. Most metals' empty p shells aren't projected on, so their neighbours' counts and shares take in part of that weight.", "These states are calculated without spin–orbit coupling, which would split Hf 5d and W 5d."], "structure": {"cell": {"a": 3.157, "b": 3.267, "c": 8.822}, "sites": [["Hf", "2a", 0, 0, 0], ["W", "2b", 0.5, 0, 0.2896], ["B", "2a", 0, 0, 0.7098], ["B", "2b", 0.5, 0, 0.5987]], "relaxed_in": "r²SCAN", "starting_structure": "a calculated one from the Alexandria database"}, "values": {"filled_shells": {"Hf 5d": {"electrons_per_atom": 3.1, "centre_eV": -3.57, "lower_mark_eV": -8.4, "upper_mark_eV": -1.2}, "W 5d": {"electrons_per_atom": 4.9, "centre_eV": -3.38, "lower_mark_eV": -7.3, "upper_mark_eV": -1.1}, "B 2p": {"electrons_per_atom": 2.5, "centre_eV": -4.95, "lower_mark_eV": -9.2, "upper_mark_eV": -2.4}}, "states_at_the_fermi_level_per_eV_per_atom": 0.15, "mean_states_per_eV_per_atom_in_ranges_from_the_fermi_level": {"−1.5 to 0 eV": 0.23, "−0.3 to 0 eV": 0.13, "0 to 0.3 eV": 0.19, "0 to 1.5 eV": 0.31}, "shares_at_the_fermi_level_percent": {"W 5d": 53, "Hf 5d": 30, "B 2p": 13, "the rest": 4}, "states_at_the_fermi_level_per_eV_per_atom_of_its_element": {"Hf 5d": 0.18, "W 5d": 0.31, "B 2p": 0.038}}, "ground_state": {"method": "r²SCAN", "program": "our DFT code", "energy_above_hull_meV_per_atom": 99, "magnetic_order": "none"}, "notes_on_the_results": {"notes": ["Within 1.5 eV of the Fermi level the density of states, per eV and atom and averaged over about 0.1 eV, is highest (0.41) at the upper end of that range. Within 1.5 eV of the Fermi level it is lowest (0.12) at −0.30 eV."]}, "run_times": {"this_property": ["Our DFT code, r²SCAN single point with density of states (4 atoms, 1,584 k-points, 21×21×21 k-mesh for the density of states): 27 s on 16 vCPUs (Intel Xeon)."]}}